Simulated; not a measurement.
{"material": "amorphous SiO₂/largely crystalline HfO₂ with an oxide layer of 50% Ba and 50% Ga", "family": "dipole layers between amorphous silica and largely crystalline hafnia", "design": {"dopant": "Ga", "codopant": "Ba", "share": 50}, "added_cations_1e14_per_cm2": {"Ba": 3.63, "Ga": 3.63}, "method": "Learned potentials made this structure. NEP89 quenched the two films, and PET-MAD relaxed them, and then, with every mass set to 25 u, melted the middle of the stack at 5000 K, held it at 3200 K for 4.5 ps, cooled it to 1400 K in 9 ps and then to 100 K, and relaxed it. r²SCAN at 500 eV (PAW, Γ point, dipole correction) then relaxed it for up to 12 steps, towards 0.12 eV/Å. Atoms tagged 0 stayed where the potentials put them, and those tagged 2 moved as one body. The undoped stacks' and crystalline oxides' values were calculated beforehand in the DFT code, with the same PAW files. A threshold shift is the vacuum step of a blank, which is the same stack with a layer of HfO₂, less this stack's.", "check_against_measurements": "This method missed its check: for six elements, differences between mean shifts were 0.32 V off, where 0.25 was allowed and predicting no change gives 0.44. That supports a large change's direction, and not its size. The other quantities are unchecked. No measured shift was compared for Ba. No measured shift was compared for Ga.", "limits": "There is no silicon channel, gate metal or fixed charge, and the layer was put at the interface by hand. The potentials have no explicit long-range electrostatics. PET-MAD's energies favour large dipoles more than r²SCAN's do, so it probably exaggerates differences between layers. The slab's free faces can set its gap. The melt's height is fixed by an assumed volume for each oxide, which the added thickness mostly repeats.", "note": "This is one small glass. Its step scatters from glass to glass by 0.6 to 1.2 V, depending on the layer, so only the mean of many is a prediction. A state's shares are as the DFT code divides it among the atoms, and another division would give other shares.", "zero_of_the_shifts": "The blank only adds HfO₂ to HfO₂, which should shift nothing, yet its vacuum step lies 0.26 ± 0.05 V from that of the stack with no layer, for an unknown cause. So the zero of these shifts is unsure by about that much, and those from the blank were mostly more negative than the measured ones.", "threshold_shift_of_all_cells_V": {"mean": -0.695, "standard_error": 0.082, "cells": 128, "mean_from_the_stack_with_no_layer": -0.43}, "r2SCAN": {"vacuum_step_hafnia_less_silica_eV": -1.569, "slab_gap_eV": 3.518, "highest_filled_state_shares": {"O": 0.94, "Si": 0.03, "Hf": 0.0, "Ba": 0.03, "Ga": 0.0}, "lowest_empty_state_shares": {"O": 0.4, "Si": 0.0, "Hf": 0.59, "Ba": 0.0, "Ga": 0.0}, "threshold_shift_V": 0.274, "largest_force_left_eV_per_angstrom": 0.111, "dopants": {"Ba": {"effective_coordination_number": 4.81, "oxygen_bond_angstrom": 2.701, "share_of_its_oxygens_on_Si": 0.78, "share_of_its_oxygens_on_Hf": 0.33}, "Ga": {"effective_coordination_number": 4.09, "oxygen_bond_angstrom": 1.862, "share_of_its_oxygens_on_Si": 0.31, "share_of_its_oxygens_on_Hf": 0.56}}, "Si_O_Si_bridges": 39, "oxygens_on_one_Si": 18, "O_O_bonds": 0}, "structure_from_the_learned_potentials": {"cell_angstrom": [10.5, 10.5, 29.0], "elements": "O O Si O O O O Si O O O Si O O O Si O Si Si O O O O O O O Si O Si Si O O O Si O O Si O Si O Si O O O O Si O O Si O Si O O O O Si O O Si O O Si Si O O Si Si O Si Si O O O O Hf O O O O O O O O O Hf Hf O Hf Hf O O Hf O Hf O O O Hf O Hf Hf O O O O O O Hf Hf O O O Hf Hf O O Hf O Hf O O Hf O O O Hf O O O O Hf Hf O Hf O O O Hf O O O O Hf Hf O Ba O O O O Ba Ga O Ga O Ga O Ga O Ba Ba O", "tags": "100010011000011001001011001001101010111110011001111100111000010011110011221211122212221211122112112121212221221112121211222212211112221121112121111111111111111111", "positions_angstrom": [[6.4, 9.31, 9.788], [10.329, 9.98, 5.387], [3.38, 1.358, 6.09], [6.757, 5.049, 8.284], [0.718, 9.266, 9.884], [6.169, 8.656, 5.587], [4.841, 9.188, 7.769], [1.336, 7.868, 15.745], [10.041, 1.022, 14.029], [3.032, 5.545, 5.162], [8.821, 7.913, 5.463], [7.364, 7.682, 6.13], [7.902, 3.769, 6.315], [8.067, 7.544, 10.311], [2.838, 2.508, 10.284], [0.332, 0.782, 6.205], [10.494, 8.426, 7.495], [3.931, 2.155, 9.184], [10.331, 9.633, 8.584], [9.469, 2.91, 8.311], [8.368, 5.401, 11.772], [4.723, 3.605, 8.911], [5.379, 5.532, 10.595], [4.841, 0.836, 9.616], [10.488, 4.592, 6.607], [1.016, 7.548, 5.196], [9.969, 3.947, 9.422], [3.54, 8.05, 5.824], [9.413, 3.357, 6.75], [3.539, 8.785, 11.947], [7.191, 5.927, 15.297], [0.295, 0.471, 7.809], [0.986, 4.501, 9.111], [10.304, 8.426, 5.865], [4.478, 7.719, 12.737], [1.853, 0.997, 5.77], [3.579, 2.806, 15.222], [2.066, 7.969, 11.777], [6.424, 2.359, 15.524], [7.046, 0.984, 15.01], [0.589, 8.377, 11.266], [9.912, 2.078, 5.883], [6.963, 6.157, 5.826], [7.069, 3.519, 10.365], [9.16, 5.351, 9.294], [3.625, 4.202, 5.928], [1.872, 6.428, 7.327], [3.307, 10.208, 12.569], [7.654, 8.6, 9.132], [3.927, 8.903, 10.31], [5.956, 4.46, 9.577], [10.067, 9.176, 12.195], [3.558, 1.579, 7.697], [3.666, 2.724, 5.238], [5.14, 2.971, 14.708], [4.903, 9.739, 9.337], [8.126, 10.165, 17.787], [4.324, 0.111, 5.623], [2.386, 6.914, 5.844], [5.187, 4.408, 6.295], [7.48, 7.823, 7.73], [9.041, 6.302, 10.574], [4.714, 9.126, 6.168], [2.556, 3.998, 7.151], [10.499, 6.862, 10.962], [8.055, 4.943, 16.157], [8.177, 3.747, 11.514], [8.408, 9.026, 14.687], [6.7, 4.818, 6.672], [1.29, 4.928, 7.563], [7.869, 2.9, 12.805], [8.782, 9.744, 8.996], [6.334, 5.814, 23.774], [1.084, 8.568, 22.013], [1.072, 4.366, 15.43], [1.076, 5.841, 21.822], [8.026, 7.629, 18.225], [9.667, 4.902, 16.399], [6.531, 4.671, 20.203], [4.588, 8.57, 22.002], [4.587, 0.595, 21.817], [6.335, 0.564, 23.769], [6.021, 1.718, 19.77], [2.832, 5.816, 23.768], [9.837, 9.688, 22.311], [8.082, 1.851, 23.406], [2.852, 7.162, 19.738], [8.083, 7.1, 23.404], [2.564, 3.507, 18.349], [2.866, 10.108, 20.279], [2.546, 3.352, 14.091], [4.584, 1.853, 23.4], [4.583, 3.319, 22.011], [2.974, 10.367, 17.105], [6.251, 7.14, 20.001], [9.834, 8.253, 23.838], [2.74, 8.55, 16.315], [7.881, 0.657, 19.636], [6.332, 8.256, 23.825], [4.508, 6.008, 19.674], [4.584, 7.105, 23.395], [3.292, 1.288, 15.755], [6.332, 3.005, 23.835], [3.056, 1.539, 18.707], [1.08, 3.316, 22.01], [9.831, 5.811, 23.774], [8.09, 8.565, 22.013], [1.255, 0.7, 19.706], [9.829, 4.435, 22.304], [9.831, 3.003, 23.831], [10.021, 7.412, 19.738], [9.694, 4.806, 20.0], [8.018, 6.181, 19.691], [2.831, 4.436, 22.304], [5.938, 2.301, 17.036], [2.837, 8.255, 23.825], [6.084, 8.478, 18.312], [9.837, 0.563, 23.783], [9.947, 3.704, 18.238], [3.178, 3.926, 16.377], [2.832, 3.004, 23.831], [2.837, 9.688, 22.3], [8.09, 0.589, 21.826], [4.585, 5.84, 21.818], [7.697, 4.83, 17.829], [1.082, 1.852, 23.403], [2.838, 0.564, 23.767], [4.54, 4.244, 18.548], [4.604, 9.995, 18.202], [8.388, 2.428, 18.787], [6.348, 3.335, 18.67], [6.334, 4.436, 22.305], [8.081, 3.312, 22.011], [1.081, 7.102, 23.402], [9.791, 10.228, 19.984], [7.801, 3.35, 15.517], [8.081, 5.839, 21.822], [1.187, 6.203, 19.794], [2.714, 4.588, 20.187], [4.87, 6.967, 17.938], [1.08, 0.593, 21.822], [1.684, 6.332, 15.271], [6.341, 9.688, 22.3], [9.738, 8.783, 18.284], [1.082, 10.177, 17.98], [3.066, 5.319, 11.184], [6.417, 9.782, 20.088], [0.228, 7.802, 16.937], [10.38, 3.823, 14.013], [0.824, 2.948, 16.885], [1.676, 1.461, 12.335], [9.917, 9.712, 13.966], [0.883, 8.876, 14.603], [4.535, 0.499, 19.817], [0.769, 2.594, 19.368], [9.095, 2.54, 14.099], [9.693, 3.339, 10.892], [7.397, 9.921, 15.892], [6.078, 8.769, 16.304], [7.017, 7.527, 13.028], [4.503, 6.623, 15.507], [1.173, 5.077, 18.15]]}, "structure_after_r2SCAN": {"cell_angstrom": [10.5, 10.5, 29.0], "elements": "O O Si O O O O Si O O O Si O O O Si O Si Si O O O O O O O Si O Si Si O O O Si O O Si O Si O Si O O O O Si O O Si O Si O O O O Si O O Si O O Si Si O O Si Si O Si Si O O O O Hf O O O O O O O O O Hf Hf O Hf Hf O O Hf O Hf O O O Hf O Hf Hf O O O O O O Hf Hf O O O Hf Hf O O Hf O Hf O O Hf O O O Hf O O O O Hf Hf O Hf O O O Hf O O O O Hf Hf O Ba O O O O Ba Ga O Ga O Ga O Ga O Ba Ba O", "tags": "100010011000011001001011001001101010111110011001111100111000010011110011221211122212221211122112112121212221221112121211222212211112221121112121111111111111111111", "positions_angstrom": [[6.388, 9.316, 9.79], [10.329, 9.98, 5.387], [3.38, 1.358, 6.09], [6.757, 5.049, 8.284], [0.732, 9.264, 9.864], [6.169, 8.656, 5.587], [4.841, 9.188, 7.769], [1.218, 8.088, 15.695], [9.979, 1.18, 14.027], [3.032, 5.545, 5.162], [8.821, 7.913, 5.463], [7.364, 7.682, 6.13], [7.902, 3.769, 6.315], [8.046, 7.549, 10.286], [2.822, 2.517, 10.269], [0.332, 0.782, 6.205], [10.494, 8.426, 7.495], [3.929, 2.159, 9.18], [10.331, 9.633, 8.584], [9.469, 2.91, 8.311], [8.32, 5.412, 11.734], [4.723, 3.605, 8.911], [5.373, 5.531, 10.593], [4.838, 0.842, 9.611], [10.488, 4.592, 6.607], [1.016, 7.548, 5.196], [9.964, 3.959, 9.417], [3.54, 8.05, 5.824], [9.413, 3.357, 6.75], [3.496, 8.811, 11.911], [7.046, 6.163, 15.141], [0.295, 0.471, 7.809], [0.988, 4.498, 9.111], [10.304, 8.426, 5.865], [4.423, 7.733, 12.698], [1.853, 0.997, 5.77], [3.438, 3.054, 15.049], [2.025, 8.002, 11.78], [6.287, 2.61, 15.386], [6.934, 1.234, 14.904], [0.556, 8.426, 11.267], [9.912, 2.078, 5.883], [6.963, 6.157, 5.826], [7.06, 3.508, 10.317], [9.181, 5.378, 9.277], [3.625, 4.202, 5.928], [1.872, 6.428, 7.327], [3.309, 10.237, 12.542], [7.642, 8.614, 9.121], [3.901, 8.908, 10.285], [5.948, 4.467, 9.569], [10.048, 9.309, 12.136], [3.558, 1.579, 7.697], [3.666, 2.724, 5.238], [5.006, 3.2, 14.545], [4.893, 9.746, 9.328], [7.963, 10.449, 17.642], [4.324, 0.111, 5.623], [2.386, 6.914, 5.844], [5.187, 4.408, 6.295], [7.48, 7.823, 7.73], [9.023, 6.315, 10.566], [4.714, 9.126, 6.168], [2.556, 3.998, 7.151], [10.446, 6.91, 11.012], [7.91, 5.19, 16.015], [8.139, 3.764, 11.48], [8.268, 9.219, 14.57], [6.7, 4.818, 6.672], [1.29, 4.928, 7.563], [7.782, 2.932, 12.762], [8.78, 9.75, 8.993], [6.152, 6.141, 23.613], [0.902, 8.895, 21.852], [0.922, 4.604, 15.295], [0.894, 6.168, 21.661], [7.856, 7.92, 18.076], [9.52, 5.171, 16.255], [6.347, 4.979, 20.041], [4.406, 8.897, 21.841], [4.404, 0.922, 21.656], [6.152, 0.891, 23.608], [5.837, 2.012, 19.607], [2.65, 6.143, 23.607], [9.655, 10.015, 22.15], [7.9, 2.178, 23.245], [2.667, 7.462, 19.593], [7.901, 7.427, 23.243], [2.391, 3.789, 18.198], [2.697, 10.421, 20.109], [2.431, 3.619, 13.902], [4.402, 2.18, 23.239], [4.401, 3.646, 21.85], [2.787, 10.644, 16.944], [6.073, 7.448, 19.851], [9.652, 8.58, 23.677], [2.616, 8.785, 16.246], [7.707, 0.945, 19.471], [6.15, 8.582, 23.664], [4.323, 6.304, 19.515], [4.402, 7.432, 23.234], [3.12, 1.528, 15.542], [6.15, 3.332, 23.674], [2.864, 1.819, 18.517], [0.898, 3.643, 21.85], [9.649, 6.138, 23.613], [7.908, 8.892, 21.852], [1.07, 0.997, 19.543], [9.647, 4.762, 22.143], [9.648, 3.33, 23.67], [9.835, 7.719, 19.626], [9.523, 5.108, 19.842], [7.835, 6.489, 19.543], [2.648, 4.763, 22.143], [5.762, 2.584, 16.889], [2.655, 8.582, 23.664], [5.904, 8.762, 18.151], [9.655, 0.89, 23.622], [9.772, 3.985, 18.103], [3.027, 4.148, 16.217], [2.649, 3.331, 23.67], [2.655, 10.015, 22.139], [7.907, 0.916, 21.665], [4.403, 6.167, 21.657], [7.534, 5.106, 17.676], [0.9, 2.179, 23.242], [2.656, 0.891, 23.606], [4.36, 4.529, 18.4], [4.428, 10.285, 18.027], [8.211, 2.716, 18.659], [6.167, 3.628, 18.519], [6.152, 4.764, 22.144], [7.898, 3.639, 21.85], [0.899, 7.429, 23.241], [9.617, 10.524, 19.837], [7.659, 3.6, 15.409], [7.899, 6.166, 21.661], [1.008, 6.502, 19.621], [2.535, 4.898, 20.031], [4.691, 7.249, 17.791], [0.897, 0.92, 21.661], [1.551, 6.567, 15.181], [6.158, 10.015, 22.139], [9.573, 9.065, 18.152], [0.9, 10.467, 17.821], [3.03, 5.275, 11.154], [6.223, 10.089, 19.927], [0.123, 8.012, 16.901], [10.226, 4.019, 13.907], [0.657, 3.209, 16.748], [1.654, 1.475, 12.322], [9.797, 9.881, 13.885], [0.766, 9.102, 14.561], [4.373, 0.778, 19.646], [0.601, 2.891, 19.23], [9.013, 2.68, 14.062], [9.67, 3.361, 10.886], [7.249, 10.148, 15.739], [5.92, 9.013, 16.151], [6.959, 7.643, 12.885], [4.353, 6.878, 15.344], [1.013, 5.348, 17.991]]}, "run_times": ["melt and quench of 2 cells with the learned potential PET-MAD, 64 runs (162 atoms): 2,363 to 5,085 s each on 4 vCPUs (AMD EPYC, Intel Xeon).", "r²SCAN relaxation, 128 runs (162 atoms): 105 to 721 s each on 16 vCPUs (AMD EPYC, Intel Xeon).", "HSE06 single point, 4 runs (162 atoms): 420 to 1,134 s each on 16 vCPUs (AMD EPYC, Intel Xeon)."]}